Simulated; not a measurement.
{"formula": "Tb3Cu3Sb4", "space_group": "I-43d", "property": "effective masses", "method": {"name": "r²SCAN without spin–orbit coupling or phonons, as the bare bands' conductivity masses, averaged over each edge's carriers at 300 K", "program": "Our DFT code and BoltzTraP2 26.3.1", "known_error": "We have no test with 4f electrons in the core, and in our tests on two lead chalcogenides, of whose gaps spin–orbit coupling takes much, masses without it were about four times the measured ones or more."}, "notes": ["The distance to the next band is the least at one k-point, among the states within 0.1 eV of the edge.", "Spin–orbit coupling on its heavy atoms can change the masses markedly.", "Real 4f levels, which are left out, can lie within the gap, and then take the place of a band edge.", "Spin–orbit coupling splits a degenerate valence top, and in our tests on nine cubic crystals made the holes' density-of-states mass 1.8 times lighter.", "Coordinates of k are in the reciprocal axes of the conventional cell.", "The remaining notes are on the crystal's structure and ground state.", "Tb is calculated as trivalent, with its 4f electrons held in the core, so their moment and levels are left out. Its PAW file is pslibrary's, regenerated with an added f projector that was set by agreement with VASP.", "With spin–orbit coupling a gap in r²SCAN is usually too narrow, so it needn't be nearer the real one than the gap without.", "The ground state's values with spin–orbit coupling are our DFT code's without it, plus the changes that VASP finds in r²SCAN, since our DFT code can't add it with our PAW files that hold 4f electrons in the core."], "caution": "Some of these results are doubtful; see the notes after them.", "structure": {"cell": {"a": 9.564}, "sites": [["Tb", "12a", 0.375, 0, 0.25], ["Cu", "12b", 0.875, 0, 0.25], ["Sb", "16c", 0.0787, 0.0787, 0.0787]], "relaxed_in": "r²SCAN", "starting_structure": "a calculated one from the Materials Project"}, "values": {"electron_mass_mₑ": 0.27, "electron_density_of_states_mass_mₑ": 0.4, "effective_density_of_conduction_states_at_300_K_per_cm3": 6.4e+18, "conduction_bottom_at": "Γ", "distance_to_the_next_conduction_band_eV": 0.0, "hole_mass_mₑ": 0.89, "hole_density_of_states_mass_mₑ": 4.0, "effective_density_of_valence_states_at_300_K_per_cm3": 2e+20, "valence_top_at": "near k = (0.24, 0.05, 0)", "distance_to_the_next_valence_band_eV": 0.0}, "ground_state": {"method": "r²SCAN", "program": "our DFT code", "energy_above_hull_meV_per_atom": 0, "magnetic_order_without_4f_moments": "none"}, "notes_on_the_results": {"notes": ["Two bands meet at the conduction bottom, to within 5 meV.", "Two bands meet at the valence top, to within 5 meV.", "Spin–orbit coupling, which is left out, may take much of so narrow a gap or invert it, which would make these masses false.", "The remaining notes are on the crystal's structure and ground state.", "The ground state's band edges weren't searched for again with spin–orbit coupling, so its gap with that may be too wide.", "Without spin–orbit coupling, a narrow gap in r²SCAN of a compound of Sb, Te, Hg or Tl can be too wide as well as too narrow."]}, "run_times": {"this_property": ["Our DFT code, r²SCAN single point with band energies (20 atoms, 4×4×4 k-mesh, bands at 10 k-points): 38 s on 4 vCPUs (AMD EPYC).", "Our DFT code, r²SCAN single point with band energies, 5 runs (20 atoms, 4×4×4 k-mesh): from 34 s (bands at 58 k-points) to 2.3 min (bands at 320 k-points) on 16 vCPUs (AMD EPYC), summing to 6.6 min.", "Our DFT code, r²SCAN single point with band energies (20 atoms, 4×4×4 k-mesh, bands at 1 k-point): 30 s on 4 vCPUs (AMD EPYC).", "BoltzTraP2, band interpolation and Boltzmann transport (20 atoms, 5 bands, 275 irreducible k-points): 5 s on 4 vCPUs (AMD EPYC).", "Together these used 1.8 vCPU-hours."]}}